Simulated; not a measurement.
{"series": "Crystals of M(C5H10NOS)(Et)2 (C5H10NOS is CCN(CC)C(=O)[S-]; Et is C[CH2-])", "what_changes": "the metal M, or the crystal's form", "about": "These values are gathered from the members' own records, and the series may have further members that aren't given here. A pair of members is compared in the methods that have both. The methods disagree on it if two put it in opposite orders, each by more than any stated margin, and it's otherwise too close to tell if one is within that margin. Signs are counted likewise. A percentage is null where the mean size is within the margin. Agreement between methods doesn't show that they're right.", "quantities": [{"quantity": "the static energy of sublimation, in kJ/mol", "methods_and_checks": ["Plane-wave PAW DFT in VASP 6.6.1, at 520 eV, without spin–orbit coupling. rev-vdW-DF2 relaxed the crystal, with its cell and in its starting symmetry unless a mode at Γ proved clearly unstable, and the free molecule. r²SCAN-D4, r²SCAN+rVV10 and, in all but the dearest crystals, PBE0-D4 are single points on those structures. The compound is taken to stay this crystal and to evaporate whole: melting, other crystal forms, the loss of a ligand and decomposition weren't calculated, so a value doesn't show that it can be sublimed. In a check against measurements, rev-vdW-DF2 met our marks for enthalpies and temperatures, but missed our mark for changes between like compounds. They're mostly halides, carbonyls, cyclopentadienyls and β-diketonates, with no amide or alkoxide. Some vibrations, single points and gases' shapes were redone after its first scores. On 69 measured crystals the enthalpy's mean error was 13% in rev-vdW-DF2, 13% in r²SCAN-D4, 19% in r²SCAN+rVV10 and 11% in PBE0-D4, with biases of +8%, +3%, +17% and +3%. Part of that is the measurements', as two of one compound differ by 13% on average, in the 39 that have several. In rev-vdW-DF2 the change between 92 like pairs was off by 14 kJ/mol (81% of its mean size), with the right sign in 40 of the 53 changes of 10 kJ/mol or more. On 29, the kelvins at which a measured pressure is reached were off by 8%, 12%, 8% and 12%, in that order of methods, and the pressures by a mean 1.0, 1.6, 1.0 and 1.7 powers of ten. For the 16 metal-organics, hypothetical packings included, log10 of the calculated pressure over the measured one averaged +1.2, +1.9, +0.1 and +2.4, and 9 M(acac)3's entropies of sublimation were 12 to 20% too high, which r²SCAN+rVV10's high enthalpies offset. Hypothetical packings were off by 24% in 25 enthalpies and 15% in 6 temperatures, in rev-vdW-DF2. The worst temperature, ZrBr4's, was off by -44%."], "members": [{"member": "Ga(C5H10NOS)(Et)2 in P2_1/c, hypothetical, packed as its analogue in COD 7027085", "rev-vdW-DF2": 104.7, "r²SCAN-D4": 100.2, "r²SCAN+rVV10": 113.0, "PBE0-D4": 98.0}, {"member": "In(C5H10NOS)(Et)2 in P2_1/c, COD 7027085", "note": "In the gas In–O is over 6% from the crystal's length, so the molecule's own bonding changes as it leaves.", "rev-vdW-DF2": 128.0, "r²SCAN-D4": 122.4, "r²SCAN+rVV10": 139.0, "PBE0-D4": 116.3}], "agreement": {"margin": 2.0, "all methods": {"on_each_member's_sign": {"agree": 2, "disagree": 0}, "on_each_pair's_order": {"agree": 1, "disagree": 0}}, "r²SCAN-D4 against rev-vdW-DF2": {"on_each_member's_sign": {"agree": 2, "disagree": 0}, "on_each_pair's_order": {"agree": 1, "disagree": 0}, "mean_difference": -5.05, "mean_absolute_difference_as_percent_of_the_mean_size": 4.3, "mean_absolute_difference_in_changes_between_members_as_percent_of_their_mean_size": 4.7}, "r²SCAN+rVV10 against rev-vdW-DF2": {"on_each_member's_sign": {"agree": 2, "disagree": 0}, "on_each_pair's_order": {"agree": 1, "disagree": 0}, "mean_difference": 9.65, "mean_absolute_difference_as_percent_of_the_mean_size": 8.3, "mean_absolute_difference_in_changes_between_members_as_percent_of_their_mean_size": 11.6}, "PBE0-D4 against rev-vdW-DF2": {"on_each_member's_sign": {"agree": 2, "disagree": 0}, "on_each_pair's_order": {"agree": 1, "disagree": 0}, "mean_difference": -9.2, "mean_absolute_difference_as_percent_of_the_mean_size": 7.9, "mean_absolute_difference_in_changes_between_members_as_percent_of_their_mean_size": 21.5}}}]}